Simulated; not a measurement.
{"formula": "WS2", "space_group": "P-6m2", "property": "point defect", "of": {"defect": "Pr on W's site", "site": ["W", "1a", 0, 0, 0]}, "method": {"name": "HSE06 supercell at one k-point, with the atoms held where r²SCAN+rVV10 left them after a search in PBEsol, and corrected for its size, with the 4f electrons of Pr held in the core, as many as Pr³⁺ has", "program": "VASP 6.6.1, with our DFT code for the band gap and the permittivities, and pydefect 0.10.1 for the correction", "known_error": "This sort of defect wasn't checked systematically, but donors' levels deeper than 0.1 eV were 0.3 eV from measured ones on average, and anion vacancies' 0.5 eV; any level at which the 4f shell of Pr gains or loses an electron is missing, and so is any charge that needs one."}, "notes": ["Charges from +1 to −1 were calculated, in a supercell of 81 atoms whose images lie 9.5 Å apart. There, at one mean-value k-point, away from Γ, VASP relaxed twelve defect structures with PBEsol, and then, with r²SCAN+rVV10, the best at each charge that the defect held. A relaxation stops, often at its first step in the second functional, once it is predicted to gain under 4 meV more in the first or 8 meV in the second, and that gain is counted. One that runs out of steps may have up to 50 meV left. The size correction (after Kumagai and Oba) uses a static permittivity of 4.8 to 12.9 by axis. Of two sites it is on the one that is lowest at a charge of −1, by 0.12 eV in PBEsol. Its other charges were started only there, and on another site its levels may differ.", "The 4f electrons of Pr are held in the core, so any band edge, level or trapping that they would bring is left out.", "No charge more negative than −1 was calculated, though it may reach one, so a level may be missing. This Pr has three valence electrons fewer than the W that it replaces, so the defect could take electrons as far as a charge of −3, and may well have further acceptor levels. Each charge's spin was chosen at a k-point that splits degenerate levels, and in PBEsol unless another came close there, so a higher one may be the true one. Only the nearest neighbours are listed, so longer bonds may be left out.", "The remaining notes are on the crystal's structure and ground state.", "The gap in r²SCAN+rVV10 is typically 20 to 30% too narrow, by our tests."], "caution": "Some of these results are doubtful; see the notes after them.", "values": {"host_band_gap_eV": 1.68, "stable_charges": [0, -1], "further_charges_may_be_stable": true, "transition_levels": [{"charges": "0/-1", "above_valence_band_eV": 0.32, "below_conduction_band_eV": 1.36}]}, "structure": {"cell": {"a": 3.169, "c": 19.319}, "sites": [["W", "1a", 0, 0, 0], ["W", "2h", "1/3", "2/3", 0.3233], ["S", "2g", 0, 0, 0.2424], ["S", "2g", 0, 0, 0.4042], ["S", "2h", "1/3", "2/3", 0.0809]], "relaxed_in": "r²SCAN+rVV10", "starting_structure": "a calculated one from the Alexandria database"}, "ground_state": {"method": "r²SCAN+rVV10", "program": "our DFT code", "energy_above_hull_meV_per_atom": 8, "magnetic_order": "none"}, "notes_on_the_results": {"notes": ["VASP then ran HSE06 on three of the defect's structures and on the perfect cell, with the atoms held. Those are the states that were stable in r²SCAN or might become so, and the hybrid hasn't tested any other charge. The valence-band top is the perfect cell's highest level, moved by r²SCAN's step from its k-point to the true top, and the gap of 1.7 eV is HSE06's by our DFT code. These values leave out spin–orbit coupling, which narrows the ground state's gap by 0.07 eV.", "As the Fermi level rises through the gap, the defect's charge goes from 0 to −1. (0/−1) lies 0.32 eV above the valence-band top and 1.36 eV below the conduction-band bottom. No positive state was found to be stable in the gap (though the crossing (+1/0) lies only 0.22 eV inside the valence band).", "Counting from the valence-band top, the study from r²SCAN+rVV10's energies, in the same gap, has (0/−1) at 0.29 eV.", "At a charge of −1, with two unpaired electrons and 88% of the atoms' spin on six W and one Pr, it has 6 S at 2.66 Å, where W had 6 S at 2.41 Å. At a charge of 0, with one unpaired electron and 87% of the atoms' spin on six W, it has 6 S at 2.66 Å, where W had 6 S at 2.41 Å.", "In r²SCAN another spin lay about as low at a charge of 0 and −1. The hybrid wasn't run with that spin, so such a charge may be more stable than it seems here.", "The remaining notes are on the crystal's structure and ground state.", "The crystal lies 8 meV per atom above another structure of this formula, a measured one (COD 9012191) in space group P6_3/mmc."]}, "run_times": {"this_property": ["Our DFT code, r²SCAN single point, 2 runs (9 atoms): 6 s (98 k-points) and 12 s (288 k-points) on 4 vCPUs (AMD EPYC).", "Our DFT code, r²SCAN single point with band energies, 3 runs (9 atoms, 98 k-points): from 6 s (bands at 8 k-points) to 14 s (bands at 67 k-points) on 4 vCPUs (AMD EPYC), summing to 29 s.", "Our DFT code, HSE06 single point with band energies (9 atoms, 162 k-points, bands at 2 k-points): 59 s on 16 vCPUs (Intel Xeon).", "Our DFT code, r²SCAN single point with band energies (9 atoms, 162 k-points, bands at 4 k-points): 9 s on 4 vCPUs (Intel Xeon).", "Our DFT code, r²SCAN DFPT Γ-point phonons, permittivity and Born charges with their ground state (9 atoms, 162 k-points, further k-points of its own for the field's response): 32 s on 16 vCPUs (Intel Xeon).", "pydefect, finite-size charge corrections, 15 runs: 2 to 3 s each on 4 vCPUs, summing to 34 s.", "Its runs, timed or not, include those on the perfect crystal, and the semilocal search for the defect's structures."]}}